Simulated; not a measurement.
{"material": "amorphous SiO₂/largely crystalline HfO₂ with an oxide layer of 75% B and 25% P", "family": "dipole layers between amorphous silica and largely crystalline hafnia", "design": {"dopant": "P", "codopant": "B", "share": 75}, "added_cations_1e14_per_cm2": {"B": 5.44, "P": 1.81}, "method": "Learned potentials made this structure. NEP89 quenched the two films, and PET-MAD relaxed them, and then, with every mass set to 25 u, melted the middle of the stack at 5000 K, held it at 3200 K for 4.5 ps, cooled it to 1400 K in 9 ps and then to 100 K, and relaxed it. r²SCAN at 500 eV (PAW, Γ point, dipole correction) then relaxed it for up to 12 steps, towards 0.12 eV/Å. Atoms tagged 0 stayed where the potentials put them, and those tagged 2 moved as one body. The undoped stacks' and crystalline oxides' values were calculated beforehand in the DFT code, with the same PAW files. A threshold shift is the vacuum step of a blank, which is the same stack with a layer of HfO₂, less this stack's. In trials with P alone, no chain of bonds joined the silica to the hafnia in 3 of 16 cells. The shift of such a cell is that of two separate faces with the oxide between them, and not of a bonded gate stack.", "check_against_measurements": "This method missed its check: for six elements, differences between mean shifts were 0.32 V off, where 0.25 was allowed and predicting no change gives 0.44. That supports a large change's direction, and not its size. The other quantities are unchecked. No measured shift was compared for B. No measured shift was compared for P.", "limits": "There is no silicon channel, gate metal or fixed charge, and the layer was put at the interface by hand. The potentials have no explicit long-range electrostatics. PET-MAD's energies favour large dipoles more than r²SCAN's do, so it probably exaggerates differences between layers. The slab's free faces can set its gap. The melt's height is fixed by an assumed volume for each oxide, which the added thickness mostly repeats.", "note": "This is one small glass. Its step scatters from glass to glass by 0.6 to 1.2 V, depending on the layer, so only the mean of many is a prediction. A state's shares are as the DFT code divides it among the atoms, and another division would give other shares.", "zero_of_the_shifts": "The blank only adds HfO₂ to HfO₂, which should shift nothing, yet its vacuum step lies 0.26 ± 0.05 V from that of the stack with no layer, for an unknown cause. So the zero of these shifts is unsure by about that much, and those from the blank were mostly more negative than the measured ones.", "threshold_shift_of_all_cells_V": {"mean": -0.31, "standard_error": 0.099, "cells": 124, "mean_from_the_stack_with_no_layer": -0.061}, "r2SCAN": {"vacuum_step_hafnia_less_silica_eV": -2.903, "slab_gap_eV": 3.456, "highest_filled_state_shares": {"O": 0.93, "Si": 0.0, "Hf": 0.01, "B": 0.0, "P": 0.05}, "lowest_empty_state_shares": {"O": 0.39, "Si": 0.0, "Hf": 0.61, "B": 0.0, "P": 0.0}, "threshold_shift_V": 1.243, "largest_force_left_eV_per_angstrom": 0.071, "dopants": {"B": {"effective_coordination_number": 2.93, "oxygen_bond_angstrom": 1.375, "share_of_its_oxygens_on_Si": 0.07, "share_of_its_oxygens_on_Hf": 0.71}, "P": {"effective_coordination_number": 3.79, "oxygen_bond_angstrom": 1.535, "share_of_its_oxygens_on_Si": 0.0, "share_of_its_oxygens_on_Hf": 0.62}}, "Si_O_Si_bridges": 47, "oxygens_on_one_Si": 2, "O_O_bonds": 0}, "structure_from_the_learned_potentials": {"cell_angstrom": [10.5, 10.5, 29.0], "elements": "O O O O O O Si O O O O Si O Si O O O O O O Si Si O O O Si O O Si Si O O Si O O O Si Si O O O Si O Si O Si O O O O O Si Si Si O O Si Si O Si O Si O Si O O O Si O O O Si O Hf Hf O O Hf O Hf Hf O O Hf O O Hf O O O O O Hf Hf Hf O O O O O O Hf O Hf O O O Hf O Hf O Hf Hf Hf O O Hf O O O O O O Hf O O O O O O O O Hf O O O Hf Hf O O Hf Hf O O O O B O B O O B B O P O O B B P O O O O O O", "tags": "0111001010010010101010111001010000101100101101000110011100100100110111011222112211222222211111112221222212221112211111212111122211211221212221111111111111111111111111", "positions_angstrom": [[5.513, 0.102, 5.511], [9.631, 0.606, 9.756], [0.206, 6.4, 12.094], [6.449, 6.832, 10.067], [1.048, 9.253, 6.275], [4.401, 6.578, 8.399], [4.329, 3.38, 9.651], [0.268, 1.223, 5.47], [5.264, 0.296, 12.186], [9.171, 1.807, 7.456], [7.974, 6.078, 5.342], [3.911, 0.79, 11.425], [6.774, 4.021, 6.32], [9.333, 6.546, 8.084], [8.124, 0.278, 11.944], [2.059, 8.61, 8.588], [9.638, 8.776, 11.132], [5.366, 3.629, 8.402], [9.48, 6.632, 9.684], [2.837, 3.448, 8.962], [5.287, 7.573, 9.266], [8.251, 4.642, 6.12], [4.556, 4.431, 10.889], [8.177, 6.571, 11.933], [1.616, 5.404, 16.461], [6.03, 10.327, 8.525], [4.247, 4.987, 6.357], [6.51, 0.07, 10.006], [10.263, 1.562, 8.609], [2.758, 8.746, 10.064], [8.074, 7.434, 7.529], [4.642, 2.486, 6.103], [9.298, 1.867, 5.836], [9.106, 3.44, 5.398], [0.324, 0.518, 12.018], [2.879, 0.58, 6.01], [6.645, 10.198, 11.584], [1.707, 6.233, 11.508], [4.71, 0.629, 7.985], [7.489, 8.835, 5.415], [2.906, 1.203, 12.62], [4.408, 0.924, 6.395], [1.949, 7.771, 11.048], [1.354, 1.679, 12.5], [7.22, 0.104, 7.472], [4.452, 5.084, 12.387], [5.75, 8.758, 8.288], [9.016, 5.047, 7.51], [2.831, 7.26, 6.454], [1.462, 2.888, 11.402], [2.956, 10.284, 10.531], [1.318, 0.357, 6.39], [1.547, 7.996, 7.181], [1.511, 3.63, 9.942], [2.911, 5.674, 12.484], [1.544, 5.219, 10.242], [7.268, 7.373, 6.096], [4.265, 6.544, 6.777], [6.6, 8.643, 11.951], [5.257, 3.793, 6.789], [1.049, 0.831, 7.927], [6.683, 7.065, 11.671], [5.643, 7.14, 6.135], [7.098, 10.354, 5.86], [4.408, 1.956, 10.417], [4.271, 8.217, 10.315], [0.276, 7.023, 7.464], [9.558, 10.397, 11.23], [5.556, 6.263, 12.498], [0.239, 3.02, 9.158], [8.124, 0.929, 5.198], [9.522, 7.144, 11.248], [2.108, 10.175, 20.037], [0.426, 1.942, 23.371], [0.427, 7.197, 23.369], [5.679, 3.096, 23.793], [4.009, 6.082, 15.593], [5.801, 3.675, 18.246], [9.18, 8.347, 23.794], [9.177, 9.782, 22.266], [0.206, 6.038, 19.621], [9.227, 10.136, 20.093], [2.171, 8.345, 23.796], [7.426, 7.199, 23.374], [7.426, 0.693, 21.785], [3.926, 0.693, 21.783], [2.176, 4.531, 22.273], [5.677, 8.346, 23.802], [9.177, 5.905, 23.743], [5.743, 4.707, 20.085], [2.596, 10.269, 16.054], [4.456, 5.367, 17.987], [5.757, 8.629, 18.464], [2.171, 9.112, 18.098], [7.344, 0.712, 19.689], [0.689, 7.896, 18.679], [7.43, 3.419, 21.978], [3.926, 5.944, 21.788], [0.43, 5.936, 21.79], [7.566, 2.613, 16.859], [0.428, 3.41, 21.98], [3.926, 7.195, 23.374], [5.674, 0.655, 23.74], [2.175, 9.78, 22.264], [3.874, 3.042, 18.33], [0.426, 8.66, 21.971], [2.179, 5.903, 23.744], [5.678, 4.536, 22.268], [5.792, 7.253, 19.967], [3.699, 1.508, 19.723], [1.887, 2.268, 19.845], [5.676, 9.784, 22.27], [9.18, 4.534, 22.272], [7.53, 6.125, 19.723], [7.5, 4.895, 18.04], [9.183, 4.786, 20.228], [3.327, 4.394, 16.624], [5.682, 10.018, 20.099], [2.174, 3.092, 23.801], [0.62, 0.033, 17.888], [3.927, 3.418, 21.983], [2.503, 7.62, 16.534], [2.133, 5.363, 19.966], [4.003, 6.215, 19.728], [9.042, 8.131, 14.027], [9.175, 0.652, 23.738], [3.927, 8.667, 21.985], [0.426, 0.686, 21.786], [9.145, 7.365, 20.049], [5.883, 2.071, 19.465], [7.425, 5.945, 21.79], [2.638, 2.141, 16.312], [0.454, 0.942, 19.664], [9.177, 3.094, 23.798], [5.675, 5.904, 23.742], [3.609, 8.059, 19.051], [7.427, 1.949, 23.367], [9.12, 8.685, 18.464], [7.426, 8.667, 21.983], [2.175, 0.65, 23.736], [3.925, 1.945, 23.369], [0.82, 0.979, 15.67], [0.911, 2.028, 14.011], [4.964, 0.99, 15.973], [9.746, 5.657, 17.846], [3.67, 0.363, 18.047], [3.909, 7.248, 16.24], [9.794, 1.933, 16.497], [1.499, 6.694, 16.08], [8.646, 4.543, 16.01], [4.838, 8.105, 16.733], [5.651, 3.773, 14.707], [8.69, 5.061, 17.289], [8.934, 1.865, 18.735], [9.984, 8.396, 15.106], [5.162, 3.739, 16.002], [4.83, 4.052, 13.626], [8.806, 2.11, 17.382], [7.754, 3.544, 15.763], [3.608, 0.88, 16.496], [7.456, 7.529, 18.197], [7.394, 9.981, 18.156], [9.405, 8.531, 16.532], [7.007, 3.524, 14.623], [0.284, 9.73, 14.932], [0.522, 7.179, 15.271]]}, "structure_after_r2SCAN": {"cell_angstrom": [10.5, 10.5, 29.0], "elements": "O O O O O O Si O O O O Si O Si O O O O O O Si Si O O O Si O O Si Si O O Si O O O Si Si O O O Si O Si O Si O O O O O Si Si Si O O Si Si O Si O Si O Si O O O Si O O O Si O Hf Hf O O Hf O Hf Hf O O Hf O O Hf O O O O O Hf Hf Hf O O O O O O Hf O Hf O O O Hf O Hf O Hf Hf Hf O O Hf O O O O O O Hf O O O O O O O O Hf O O O Hf Hf O O Hf Hf O O O O B O B O O B B O P O O B B P O O O O O O", "tags": "0111001010010010101010111001010000101100101101000110011100100100110111011222112211222222211111112221222212221112211111212111122211211221212221111111111111111111111111", "positions_angstrom": [[5.513, 0.102, 5.511], [9.599, 0.638, 9.75], [0.125, 6.459, 12.046], [6.42, 6.888, 10.092], [1.048, 9.253, 6.275], [4.401, 6.578, 8.399], [4.322, 3.42, 9.642], [0.268, 1.223, 5.47], [5.204, 0.377, 12.226], [9.171, 1.807, 7.456], [7.974, 6.078, 5.342], [3.858, 0.871, 11.449], [6.774, 4.021, 6.32], [9.333, 6.546, 8.084], [8.061, 0.382, 11.929], [2.059, 8.61, 8.588], [9.566, 8.846, 11.113], [5.366, 3.629, 8.402], [9.413, 6.666, 9.686], [2.837, 3.448, 8.962], [5.252, 7.596, 9.268], [8.251, 4.642, 6.12], [4.512, 4.538, 10.829], [8.116, 6.674, 11.989], [1.25, 6.11, 16.363], [6.03, 10.327, 8.525], [4.247, 4.987, 6.357], [6.443, 0.102, 10.018], [10.263, 1.562, 8.609], [2.728, 8.814, 10.055], [8.074, 7.434, 7.529], [4.642, 2.486, 6.103], [9.298, 1.867, 5.836], [9.106, 3.44, 5.398], [0.262, 0.62, 12.003], [2.879, 0.58, 6.01], [6.581, 10.28, 11.602], [1.593, 6.336, 11.383], [4.71, 0.629, 7.985], [7.489, 8.835, 5.415], [2.806, 1.297, 12.612], [4.408, 0.924, 6.395], [1.835, 7.891, 11.016], [1.279, 1.822, 12.396], [7.22, 0.104, 7.472], [4.318, 5.238, 12.278], [5.75, 8.758, 8.288], [9.016, 5.047, 7.51], [2.831, 7.26, 6.454], [1.461, 3.003, 11.309], [2.948, 10.348, 10.53], [1.318, 0.357, 6.39], [1.547, 7.996, 7.181], [1.482, 3.711, 9.847], [2.796, 5.813, 12.351], [1.466, 5.315, 10.115], [7.268, 7.373, 6.096], [4.265, 6.544, 6.777], [6.513, 8.726, 11.965], [5.257, 3.793, 6.789], [1.049, 0.831, 7.927], [6.621, 7.155, 11.686], [5.643, 7.14, 6.135], [7.098, 10.354, 5.86], [4.398, 2.037, 10.47], [4.215, 8.226, 10.311], [0.276, 7.023, 7.464], [9.492, 10.466, 11.231], [5.474, 6.349, 12.489], [0.224, 3.046, 9.1], [8.124, 0.929, 5.198], [9.434, 7.218, 11.225], [1.716, 11.041, 19.826], [-0.0, 2.909, 23.172], [0.0, 8.164, 23.17], [5.253, 4.062, 23.593], [3.614, 6.807, 15.387], [5.41, 4.555, 18.083], [8.754, 9.314, 23.595], [8.751, 10.749, 22.066], [-0.216, 6.917, 19.413], [8.808, 11.027, 19.917], [1.745, 9.312, 23.596], [7.0, 8.166, 23.175], [7.0, 1.66, 21.585], [3.499, 1.66, 21.583], [1.75, 5.498, 22.073], [5.25, 9.313, 23.602], [8.75, 6.872, 23.544], [5.313, 5.647, 19.9], [2.209, 10.983, 15.915], [3.982, 6.153, 17.795], [5.318, 9.528, 18.241], [1.771, 9.912, 17.883], [6.955, 1.607, 19.488], [0.278, 8.732, 18.463], [7.004, 4.386, 21.779], [3.5, 6.911, 21.588], [0.003, 6.903, 21.59], [7.26, 3.441, 16.803], [0.002, 4.377, 21.781], [3.5, 8.162, 23.174], [5.247, 1.622, 23.54], [1.749, 10.747, 22.065], [3.504, 3.822, 18.112], [0.0, 9.627, 21.772], [1.753, 6.87, 23.545], [5.252, 5.502, 22.069], [5.353, 8.171, 19.744], [3.333, 2.318, 19.486], [1.514, 3.104, 19.594], [5.25, 10.75, 22.071], [8.754, 5.5, 22.072], [7.101, 7.058, 19.514], [7.056, 5.825, 17.829], [8.741, 5.705, 20.029], [2.969, 5.112, 16.377], [5.254, 10.958, 19.895], [1.748, 4.059, 23.601], [0.177, 0.81, 17.7], [3.5, 4.385, 21.784], [2.117, 8.334, 16.384], [1.71, 6.242, 19.82], [3.585, 7.065, 19.512], [8.724, 8.778, 13.833], [8.749, 1.619, 23.539], [3.501, 9.634, 21.786], [-0.0, 1.653, 21.587], [8.735, 8.271, 19.84], [5.522, 2.984, 19.313], [6.999, 6.912, 21.591], [2.278, 2.863, 16.118], [0.064, 1.809, 19.461], [8.75, 4.061, 23.598], [5.248, 6.871, 23.543], [3.186, 8.916, 18.866], [7.0, 2.916, 23.168], [8.709, 9.573, 18.254], [6.999, 9.634, 21.784], [1.749, 1.617, 23.537], [3.499, 2.912, 23.169], [0.425, 1.662, 15.536], [0.735, 2.429, 13.793], [4.559, 1.691, 15.643], [9.308, 6.553, 17.646], [3.389, 1.128, 17.822], [3.512, 7.972, 16.053], [9.464, 2.782, 16.318], [1.108, 7.401, 15.977], [8.236, 5.367, 15.842], [4.436, 8.837, 16.55], [5.364, 4.239, 14.649], [8.255, 5.946, 17.091], [8.669, 2.723, 18.598], [9.586, 9.075, 14.963], [4.909, 4.471, 15.944], [4.48, 4.274, 13.609], [8.516, 2.962, 17.249], [7.435, 4.287, 15.646], [3.246, 1.611, 16.262], [7.026, 8.45, 18.008], [6.985, 10.89, 17.954], [8.909, 9.258, 16.336], [6.718, 4.073, 14.514], [-0.094, 10.396, 14.847], [0.097, 7.864, 15.213]]}, "run_times": ["melt and quench of 2 cells with the learned potential PET-MAD, 64 runs (166 atoms): 1,981 to 5,864 s each on 4 vCPUs (AMD EPYC, Intel Xeon).", "r²SCAN relaxation, 127 runs (166 atoms): 99 to 917 s each on 16 vCPUs (AMD EPYC, Intel Xeon).", "HSE06 single point, 4 runs (166 atoms): 399 to 1,049 s each on 16 vCPUs (AMD EPYC, Intel Xeon)."]}